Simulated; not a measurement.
{"series": "The residual resistivity of TiSi2 (C49) with defects, about 12 for each 100 of all the crystal's sites", "what_changes": "the defect", "about": "These values are gathered from the members' own records, and the series may have further members that aren't given here. A pair of members is compared in the methods that have both. The methods disagree on it if two put it in opposite orders, each by more than any stated margin, and it's otherwise too close to tell if one is within that margin. Signs are counted likewise. A percentage is null where the mean size is within the margin. Agreement between methods doesn't show that they're right.", "quantities": [{"quantity": "the residual resistivity, in µΩ·cm", "methods_and_checks": [{"for": ["O between the sites"], "about": "The Kubo–Greenwood formula on plane-wave DFT in VASP, with our own extrapolation from an added scattering rate η to none, in three random supercells of about 200 sites, with their atoms at rest after relaxations by a learned potential and then PBEsol. That potential alone chose the place between the sites. The cells' scatter leaves a value unsure by several per cent or more, in all the methods alike, so close members' order is unsure. We didn't calculate whether a crystal would hold so much disorder. We compared about 680 of our results with about 3 defects for each 100 sites, in PBEsol, with the dilute limit by another method and program, which they needn't match exactly. In hosts with ample carriers, about 530 defects with no spin gave a median of 0.99 times that limit, with four fifths between 0.78 and 1.22 times, and all between 0.3 and 2.5. Another 70 weak scatterers, whose limit is under 5 µΩ·cm, gave 0.8 to 2.3 times, and 34 that were run with spin 0.2 to 1.9. In semimetals and other hosts with few carriers, 46 gave 0.1 to 3.3 times. That leaves out the cases that we call unresolved and ten whose guests lay in another place, and no larger amount was compared. The functionals share these errors, so their spread is no bound on them. This method narrowly passed its lab check on crystals. r²SCAN (or PBEsol, for three with moments) was off by a factor of 1.32 on average, where our limit for passing is 1.35, against the measured residual resistivities of 21 crystals with 2 to 26% of vacancies or solutes. It gave 0.6 to 1.3 times the measured value, but 3.5 times for one nitride whose perfect crystal is unstable. It put in the right order all ten pairs that differ only in amount, and whose measured values differ by over 20%. None had interstitials or exchanged atoms, and none was of NiAl, TiN, Ru, Mo, Rh or Ir."}, {"for": ["O between the sites", "Si on sites of Ti", "Ti on sites of Si", "vacancies on sites of Si", "vacancies on sites of Ti"], "about": "The Kubo–Greenwood formula on plane-wave DFT in VASP, with our own extrapolation from an added scattering rate η to none, in three random supercells of about 200 sites, with their atoms at rest after relaxations by a learned potential and then PBEsol. The cells' scatter leaves a value unsure by several per cent or more, in all the methods alike, so close members' order is unsure. We didn't calculate whether a crystal would hold so much disorder. We compared about 680 of our results with about 3 defects for each 100 sites, in PBEsol, with the dilute limit by another method and program, which they needn't match exactly. In hosts with ample carriers, about 530 defects with no spin gave a median of 0.99 times that limit, with four fifths between 0.78 and 1.22 times, and all between 0.3 and 2.5. Another 70 weak scatterers, whose limit is under 5 µΩ·cm, gave 0.8 to 2.3 times, and 34 that were run with spin 0.2 to 1.9. In semimetals and other hosts with few carriers, 46 gave 0.1 to 3.3 times. That leaves out the cases that we call unresolved and ten whose guests lay in another place, and no larger amount was compared. The functionals share these errors, so their spread is no bound on them. This method narrowly passed its lab check on crystals. r²SCAN (or PBEsol, for three with moments) was off by a factor of 1.32 on average, where our limit for passing is 1.35, against the measured residual resistivities of 21 crystals with 2 to 26% of vacancies or solutes. It gave 0.6 to 1.3 times the measured value, but 3.5 times for one nitride whose perfect crystal is unstable. It put in the right order all ten pairs that differ only in amount, and whose measured values differ by over 20%. None had interstitials or exchanged atoms, and none was of NiAl, TiN, Ru, Mo, Rh or Ir."}], "members": [{"member": "O between the sites", "note": "A cell changed its shape by 7%, which a film's surroundings might not allow.", "r²SCAN": 171.0, "PBEsol": 165.0, "LDA": 167.0}, {"member": "O between the sites", "r²SCAN": 210.0, "PBEsol": 202.0, "LDA": 204.0}, {"member": "Si on sites of Ti", "note": "In the relaxation up to 24% of a cell's atoms on sites moved by over 0.6 Å, so the lattice has partly rebuilt itself, and the name says only how it began. A relaxation stopped early, with forces of up to 0.38 eV/Å and pressures of up to 0.3 GPa.", "r²SCAN": 147.0, "PBEsol": 143.0, "LDA": 144.0}, {"member": "Ti on sites of Si", "note": "A cell changed its shape by 4%, which a film's surroundings might not allow.", "r²SCAN": 197.0, "PBEsol": 192.0, "LDA": 192.0}, {"member": "vacancies on sites of Si", "r²SCAN": 173.0, "PBEsol": 167.0, "LDA": 168.0}, {"member": "vacancies on sites of Ti", "note": "A cell changed its shape by 3%, which a film's surroundings might not allow.", "r²SCAN": 155.0, "PBEsol": 152.0, "LDA": 153.0}], "agreement": {"margin": 2.0, "all methods": {"on_each_member's_sign": {"agree": 6, "disagree": 0}, "on_each_pair's_order": {"agree": 14, "disagree": 0, "too_close_to_tell": 1}}, "PBEsol against r²SCAN": {"on_each_member's_sign": {"agree": 6, "disagree": 0}, "on_each_pair's_order": {"agree": 14, "disagree": 0, "too_close_to_tell": 1}, "mean_difference": -5.33, "mean_absolute_difference_as_percent_of_the_mean_size": 3.0, "mean_absolute_difference_in_changes_between_members_as_percent_of_their_mean_size": 7.2}, "LDA against r²SCAN": {"on_each_member's_sign": {"agree": 6, "disagree": 0}, "on_each_pair's_order": {"agree": 14, "disagree": 0, "too_close_to_tell": 1}, "mean_difference": -4.17, "mean_absolute_difference_as_percent_of_the_mean_size": 2.4, "mean_absolute_difference_in_changes_between_members_as_percent_of_their_mean_size": 6.1}}}]}